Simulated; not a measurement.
{"formula": "SrCaSi4", "space_group": "I-4m2", "property": "relaxed structure and formation energy", "method": {"name": "r²SCAN", "program": "dft", "known_error": "On alloys and other crystals with few anions or none in our tests, it missed measured formation enthalpies by 0.05 eV per atom and volumes by 1.5% on average. Its competing phases and elements may have used any of our builds. Put on one zero, their energies agreed within 0.13 meV per atom in nine of ten, but about one magnetic run in fifty ended in another state."}, "notes": ["A learned potential took the relaxation's first steps, and DFT finished it. No distortion of lower symmetry was looked for, except any that an order of spins or orbitals brings, so the crystal may be unstable against one.", "The hull is built from a list of measured and predicted phases of these elements, in the same method. Most of those were relaxed by a learned potential and then loosely by DFT, which in a few left the potential's cell as it was.", "The states at the Fermi level are averaged over about 0.1 eV.", "A label such as Si1 counts that element's sites, in the structure's order.", "The formation energy is relative to fcc Sr (ferromagnetic in r²SCAN, unlike the real metal; the moments lower that metal by about 8 meV per Sr atom), fcc Ca and diamond Si.", "The relaxed crystal is itself among the listed phases, one from the Materials Project."], "values": {"formation_energy_eV_per_atom": -0.403, "energy_above_hull_meV_per_atom": 24, "cohesive_energy_eV_per_atom": 4.16, "band_gap_eV": 0.0, "states_at_fermi_level_per_eV_per_atom": 0.26, "unenhanced_sommerfeld_coefficient_mJ_per_K2_per_mol_of_atoms": 0.62, "density_g_per_cm3": 3.07, "volume_Å3_per_atom": 21.61, "magnetic_order": "none", "dimensions_of_bonding": 3, "is_polar": false, "nearest_neighbours_Å": {"Si–Si": 2.28, "Ca–Si": 3.13, "Sr–Si": 3.15}, "neighbours": {"Sr": "12 Si (4 at 3.15 and 8 at 3.30 Å)", "Ca": "12 Si (4 at 3.13 and 8 at 3.29 Å)", "Si1": "3 Si (1 at 2.34 and 2 at 2.44 Å), 2 Ca at 3.13 Å and 4 Sr at 3.30 Å", "Si2": "3 Si (1 at 2.28 and 2 at 2.44 Å), 2 Sr at 3.15 Å and 4 Ca at 3.29 Å"}, "lowest_mixture_of_other_formulas": [{"formula": "CaSi2", "space_group": "R-3m", "share_of_atoms": 0.5, "formation_energy_eV_per_atom": -0.431, "structure_is_from": "the Materials Project"}, {"formula": "SrSi2", "space_group": "P4_132", "share_of_atoms": 0.5, "formation_energy_eV_per_atom": -0.424, "structure_is_from": "the Materials Project"}], "energy_above_that_mixture_meV_per_atom": 24}, "measured": ["Measured on CaSrSi4 (P-3m1): density 2.93 g/cm³ (directly measured density)."], "structure": {"cell": {"a": 4.357, "c": 13.663}, "sites": [["Sr", "2a", 0, 0, 0], ["Ca", "2c", 0, 0.5, 0.25], ["Si", "4e", 0, 0, 0.4143], ["Si", "4f", 0, 0.5, 0.6665]], "relaxed_in": "r²SCAN", "before_relaxation": {"source": "a calculated one from the Alexandria database", "space_group": "I-4m2", "cell": {"a": 4.379, "c": 13.681}, "sites": [["Sr", "2a", 0, 0, 0], ["Ca", "2c", 0, 0.5, 0.25], ["Si", "4e", 0, 0, 0.4139], ["Si", "4f", 0, 0.5, 0.6661]]}}, "notes_on_the_results": {"notes": ["Another structure of this formula, one from the Materials Project in space group P-3m1, lies 8 meV per atom below the crystal. That structure has a formation energy of −0.412 eV per atom and 22.4 Å³ per atom, and is listed with 6 atoms in its primitive cell. On its own mesh of k-points, that structure's gap is zero in r²SCAN.", "No moments survive from a start with parallel spins.", "Its electrons could fill whole bands, but these overlap the next by at least 0.99 eV."]}, "run_times": {"relaxation_and_ground_state": ["The learned potential PET-MAD, first guess at the structure, which DFT may not use (6 atoms): 16 s on 4 vCPUs (Intel Xeon).", "r²SCAN single point, 4 runs (6 atoms): from 9 s (243 k-points, light settings) to 12 s (243 k-points, spin-polarised, light settings) on 4 vCPUs (Intel Xeon), summing to 44 s.", "r²SCAN relaxation (6 atoms, 288 k-points, 5 steps): 21 s on 4 vCPUs (Intel Xeon).", "r²SCAN relaxation (6 atoms, 800 k-points, 5 steps): 7 s on 16 vCPUs (AMD EPYC).", "r²SCAN single point with band energies (6 atoms, 400 k-points, bands at 172 k-points): 27 s on 4 vCPUs (Intel Xeon).", "Together these used 9.1 vCPU-minutes."]}}